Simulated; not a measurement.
{"formula": "Sc3Ru2Ag", "space_group": "P4/mmm", "property": "optical response and colour of a metal", "method": {"name": "r²SCAN", "program": "dft", "known_error": "In our tests on 21 metals, its reflectance near 633 nm missed the measured one by 4 percentage points in the median, but by 19 to 28 in copper, TiN and AuAl₂, and in an earlier test by 38 in VN."}, "notes": ["The spectrum is that of independent particles, without local fields or spin–orbit coupling. The free electrons' damping isn't calculated, but taken as 0.1 eV. The transitions between bands are smeared by 0.1 eV, and their lifetimes, which would smooth peaks and dips, are left out.", "A reflectance is a flat surface's at normal incidence, and the colour is that of its mirror reflection in daylight. They and ε are means over polarisations. The film is free-standing and has that mean ε, and the sunlight is AM1.5G. The sphere is far smaller than the wavelength, and a value for a range is a mean over photon energy.", "The lowest plasmon is taken as the first energy at which ε₁ rises through zero with an ε₂ under 2, or under 5 if that zero is sharp. The strongest peak of energy loss can lie far higher. Over 8 eV ε₁ often grazes zero, so the plasmon can be many eV wide, and another zero could have counted. Its energy hasn't been tested against measurement."], "structure": {"cell": {"a": 3.245, "c": 9.973}, "sites": [["Sc", "1a", 0, 0, 0], ["Sc", "2g", 0, 0, 0.3086], ["Ru", "2h", 0.5, 0.5, 0.1634], ["Ag", "1d", 0.5, 0.5, 0.5]], "relaxed_in": "r²SCAN", "starting_structure": "a calculated one, made by putting other elements into a structure from the Materials Project or the Crystallography Open Database and relaxing it with the learned potential PET-OMat"}, "values": {"unscreened_plasma_energy_of_free_electrons_eV": 4.58, "least_unscreened_plasma_energy_over_polarisations_eV": 3.62, "polarisation_of_plasmon_and_onset": "along c", "lowest_plasmon_eV": 11.46, "interband_onset_eV": null, "reflectance_percent": {"450 nm": 43, "550 nm": 41, "633 nm": 51, "650 nm": 53}, "permittivity_at_633_nm": {"ε1": -0.5, "ε2": 13}, "interband_ε2": {"0.5 eV": 92, "0.75 eV": 39, "1 eV": 21, "1.25 eV": 21, "1.5 eV": 16, "2 eV": 12, "3 eV": 12, "5 eV": 10}, "plasmonic_quality_−ε1/ε2_at_633_nm": 0.04, "colour_CIELAB": {"L*": 72, "a*": 5, "b*": 0, "C*": 5}, "sunlight_absorbed_by_an_opaque_piece_percent": 42, "daylight_through_a_10_nm_film_percent": 34, "width_of_hyperbolic_range_eV": 0.0, "absorption_of_a_small_sphere_in_water_um2_per_um3": {"400 to 700 nm": 18, "700 to 1350 nm": 6.0}, "mean_interband_ε2_from_800_to_2500_nm": 32}, "ground_state": {"method": "r²SCAN", "program": "dft", "energy_above_hull_meV_per_atom": 0, "magnetic_order": "none"}, "notes_on_the_results": {"notes": ["The free electrons' plasma energy is 4.58 eV (3.6 across c and 6.1 along c). The plasmon is given for light polarised along c, where the crystal conducts best. That polarisation's ε₁ first rises through zero at 2.23 eV, but with an ε₂ of 6.4 that is too damped to count as a plasmon. The lowest zero that is sharp, or has little loss, is the plasmon at 11.46 eV.", "Up to 8 eV, the mean ε₂ of the transitions between bands has local peaks of 15 at 2.5 eV and 18 at 4.0 eV. For light polarised along c, the ε₂ of the transitions between bands is already over 1 at 0.3 eV, the lowest energy that is looked at, so no onset is given. A clear window, in which it stays under 1 just above the plasmon, is looked for only where the plasmon lies under 5 eV.", "At 633 nm, by axis, ε is 1.5 + 16i across c and −4.5 + 5.9i along c. Depending on the polarisation, it reflects 49% across c and 55% along c, a contrast of 7 points by the unrounded values.", "Between 0.5 and 5 eV, a small sphere of it in water absorbs with its most prominent peak at 2.03 eV, where its cross-section for each volume is 21 μm² per μm³ and ε is −3.0 + 5.8i for the polarisation that absorbs most. By 5 eV that cross-section has risen further, to 50. The sphere's plasmon needs ε₁ near −3.5 and a small ε₂.", "From 1.71 eV to 2.22 eV, ε₁ is negative for one polarisation and positive for another. But to count as hyperbolic it has to be larger in size than ε₂ in both, and no such range is 0.05 eV wide. Within that stretch it comes nearest at 2.12 eV, where ε is 3.3 + 15i across c and −1.3 + 6.1i along c."]}, "run_times": {"this_property": ["r²SCAN single point with independent-particle optics (6 atoms, 588 k-points, 57 empty bands): 20 min on 4 vCPUs (AMD EPYC)."]}}